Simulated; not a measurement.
{"formula": "La7IrI12", "space_group": "R-3", "property": "a calculation that gave no result", "of": {"calculation": "Bader's analysis"}, "method": {"name": "Bader's analysis, for the crystal as relaxed in r²SCAN+rVV10", "program": "dft"}, "notes": ["The remaining notes are on the crystal's structure and ground state.", "r²SCAN+rVV10 can choose the wrong magnetic order, or give one to a crystal that really has none."], "caution": "The crystal's structure or ground state is in some doubt; see the notes after the results.", "structure": {"cell": {"a": 16.152, "c": 10.912}, "sites": [["La", "3a", 0, 0, 0], ["La", "18f", 0.0447, 0.1609, 0.3471], ["Ir", "3b", 0, 0, 0.5], ["I", "18f", 0.02, 0.5883, 0.164], ["I", "18f", 0.053, 0.1905, 0.8443]], "relaxed_in": "r²SCAN+rVV10", "starting_structure": "a calculated one from the Alexandria database"}, "ground_state": {"method": "r²SCAN+rVV10", "program": "dft", "energy_above_hull_meV_per_atom": 16, "magnetic_order": "antiferromagnetic"}, "notes_on_the_results": {"notes": ["The DFT code has no result, since this run didn't finish.", "The remaining notes are on the crystal's structure and ground state.", "In its magnetic order, a distortion strains the crystal by up to 0.9% and shifts atoms by up to 0.08 Å, which is averaged out in the structure that is given.", "The ground state's band edges weren't searched for again with spin–orbit coupling, so its gap with that may be too wide.", "In r²SCAN+rVV10, a gap as narrow as this crystal's is often half the real one, or less."]}, "run_times": {"this_calculation": ["r²SCAN+rVV10 single point with Bader charges, with its SCF unconverged, 2 runs (40 atoms, 80 k-points, spin-polarised): 60 min to 2.0 h each on 32 vCPUs (Intel Xeon).", "r²SCAN+rVV10 single point with Bader charges, out of memory (40 atoms, 80 k-points, spin-polarised): 3 s on 32 vCPUs (Intel Xeon).", "Together these used 97 vCPU-hours."]}}